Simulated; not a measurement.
{"formula": "CdGa4P4S", "space_group": "R3m", "property": "point defect", "of": {"defect": "P on S's site"}, "method": {"name": "r²SCAN supercell at one k-point, searched from several starting structures in PBEsol, corrected for its size, and set against HSE06's band edges", "program": "VASP 6.6.1, with our DFT code for the band edges and the permittivity, and pydefect 0.10.1 for the correction", "known_error": "This sort of defect wasn't checked systematically, but donors' levels deeper than 0.1 eV were 0.4 eV from measured ones on average, and anion vacancies' 0.6 eV; formation energies were 0.5 eV off for Schottky and Frenkel pairs, nearly all in halides, and a like calculation of neutral oxygen vacancies was 0.8 eV off."}, "notes": ["Charges from +1 to −1 were calculated, in a supercell of 70 atoms whose images lie 10.3 Å apart. There, at one mean-value k-point, away from Γ, VASP relaxed ten defect structures with PBEsol, and then, with r²SCAN, the best at each charge that the defect held. A relaxation stops, often at its first step in the second functional, once it is predicted to gain under 4 meV more in the first or 8 meV in the second, and that gain is counted. One that runs out of steps may have up to 50 meV left. The size correction (after Kumagai and Oba) uses a static permittivity of 11.1 to 11.2 by axis.", "Only the nearest neighbours are listed, so longer bonds may be left out.", "The remaining notes are on the crystal's structure and ground state.", "The gap in r²SCAN is typically 20 to 30% too narrow, by our tests."], "values": {"host_band_gap_eV": 2.36, "stable_charges": [0, -1], "transition_levels": [{"charges": "0/-1", "above_valence_band_eV": 0.06, "below_conduction_band_eV": 2.3, "kind": "shallow acceptor"}], "formation_energy_with_fermi_level_at_valence_band_top_eV": {"+1": 1.65, "0": 1.31, "-1": 1.37}, "formation_energy_with_fermi_level_in_mid_gap_eV": 0.19, "growth_for_these_energies": {"favours_the_defect": "most", "chemical_potentials_from_elements_at_0_K_eV": {"P": -0.27, "S": -1.55}, "in_equilibrium_with": ["the phases into which the crystal would decompose, in its place", "solid CdS from the Materials Project", "solid CdP₂ from the Materials Project", "solid Cd₃P₂ from the Materials Project"]}, "opposite_growth": {"chemical_potentials_from_elements_at_0_K_eV": {"P": -1.05, "S": -1.55}, "in_equilibrium_with": ["the phases into which the crystal would decompose, in its place", "solid GaP from the Materials Project", "solid GaS from the Materials Project"], "adds_to_formation_energy_eV": 0.77}}, "structure": {"cell": {"a": 3.885, "c": 48.454}, "sites": [["Cd", "3a", 0, 0, 0], ["Ga", "3a", 0, 0, 0.1969], ["Ga", "3a", 0, 0, 0.4007], ["Ga", "3a", 0, 0, 0.5947], ["Ga", "3a", 0, 0, 0.7988], ["P", "3a", 0, 0, 0.0516], ["P", "3a", 0, 0, 0.2459], ["P", "3a", 0, 0, 0.4497], ["P", "3a", 0, 0, 0.8478], ["S", "3a", 0, 0, 0.6421]], "relaxed_in": "r²SCAN", "starting_structure": "a calculated one, made by putting other elements into a structure from the Materials Project or the Crystallography Open Database and relaxing it with the learned potential PET-OMat"}, "ground_state": {"method": "r²SCAN", "program": "our DFT code", "energy_above_hull_meV_per_atom": 21, "magnetic_order": "none"}, "notes_on_the_results": {"notes": ["Aligned by the mean electrostatic potential, HSE06's valence-band top lies 0.25 eV below r²SCAN's, and its conduction-band bottom 0.20 eV above r²SCAN's, whose gap is 1.91 eV with the supercell's settings. Unless it is said below, a deep level stays put while those edges move, so its depth changes by that edge's shift.", "The level (0/−1) is shallow: no deeper state of its hole was found by a search that began in PBEsol, and a hydrogen-like model with a calculated band mass of 0.54 free-electron masses binds it by roughly 0.059 eV. No positive state was found to be stable in the gap (though the crossing (+1/−1) lies only 0.14 eV inside the valence band).", "At a charge of −1, it has 1 Ga at 2.26 Å and 3 Cd at 2.46 Å, where S had 1 Ga at 2.30 Å and 3 Cd at 2.54 Å.", "At a charge of +1 it or the atoms near it can rearrange, but the best such structure that was found misses being stable by 0.33 eV where it comes nearest: it has 1 S at 2.25 Å, 1 Ga at 2.36 Å and 2 Cd at 2.55 to 2.59 Å, where S had 1 Ga at 2.30 Å and 3 Cd at 2.54 Å (of which 1 Cd is now 3.00 Å away), and lies 0.7 Å off the site, and one S atom has moved 0.9 Å towards the defect's site.", "These energies put the crystal 21 meV per atom above its competing phases of other formulas, which is within the functional's error, so it is taken as level with them, which narrows the chemical potentials' range or fixes them.", "With the Fermi level less than 0.99 eV below the conduction-band bottom its energy is below zero, so it would form until it had pushed the Fermi level back."]}, "run_times": {"this_property": ["Our DFT code, r²SCAN single point (10 atoms, 49 k-points): 6 s on 4 vCPUs (Intel Xeon Platinum 8375C).", "Our DFT code, HSE06 single point with band energies (10 atoms, 49 k-points, bands at 1 k-point): 39 s on 16 vCPUs (AMD EPYC).", "Our DFT code, r²SCAN single point with band energies (10 atoms, 121 k-points, bands at 4 k-points): 23 s on 4 vCPUs (Intel Xeon Platinum 8259CL).", "Our DFT code, r²SCAN DFPT Γ-point phonons, permittivity and Born charges with their ground state (10 atoms, 100 k-points, 675-point k-mesh for the density and further k-points of its own for the field's response): 76 s on 16 vCPUs (Intel Xeon).", "pydefect, finite-size charge corrections, 9 runs: 2 to 3 s each on 4 vCPUs (AMD EPYC), summing to 26 s.", "Its runs, timed or not, include those on the perfect crystal, and any on an element, but not those behind its hull of competing phases."]}}